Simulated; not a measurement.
{"formula": "Ag5AuF4", "space_group": "Cm", "property": "piezoelectric response", "method": {"name": "r²SCAN, from the Berry phases and stresses of strained cells, the Born charges and the vibrations at Γ, at 0 K", "program": "dft", "known_error": "In our tests of r²SCAN on three crystals like wurtzite, d₃₃ was 2 to 20% from the measured one, and a soft crystal's coefficients, or those whose electrons' and atoms' parts largely cancel, can be much further off."}, "notes": ["The coefficients are the independent ones of one domain, in Voigt's notation, with x along a and y in the plane of a and b. e is for a held strain, and d for a free crystal. Both change sign in the inverted crystal.", "The values leave out spin–orbit coupling.", "The remaining notes are on the crystal's structure and ground state.", "r²SCAN puts Cu's and Ag's filled d levels too high, so such a compound's gap is typically 1 to 2 eV too narrow, and can close."], "structure": {"cell": {"a": 6.188, "b": 10.458, "c": 5.45, "beta": 113.61}, "sites": [["Ag", "2a", 0, 0, 0], ["Ag", "4b", 0.0274, 0.1349, 0.4536], ["Ag", "4b", 0.1131, 0.3658, 0.9967], ["Au", "2a", 0.6495, 0, 0.4417], ["F", "4b", 0.2151, 0.1606, 0.9241], ["F", "4b", 0.4183, 0.1554, 0.5295]], "relaxed_in": "r²SCAN", "starting_structure": "a calculated one from the Alexandria database"}, "values": {"largest_longitudinal_e_C_per_m2": 0.15, "largest_longitudinal_d_pC_per_N": 5.5, "largest_shear_d_pC_per_N": 9.7, "size_of_hydrostatic_d_pC_per_N": 0.6, "largest_longitudinal_g_mV_m_per_N": 52.4, "largest_thickness_coupling_k2_percent": 0.2, "largest_shear_thickness_coupling_k2_percent": 0.9, "largest_clamped_film_e31f_C_per_m2": 0.23, "largest_harvesting_figure_GPa": 0.57, "e_C_per_m2": {"e11": 0.14, "e12": 0.19, "e13": -0.15, "e15": -0.02, "e24": -0.04, "e26": -0.02, "e31": -0.08, "e32": -0.01, "e33": 0.03, "e35": -0.08}, "d_pC_per_N": null, "elastic_constants_GPa": {"C11": 138, "C12": 89.4, "C13": 56.7, "C22": 102, "C23": 53.1, "C33": 93.9, "C44": 15.0, "C55": 15.2, "C66": 1.6, "C15": 8.3, "C25": -1.8, "C35": 10.7, "C46": 0.7}}, "ground_state": {"method": "r²SCAN", "program": "dft", "energy_above_hull_meV_per_atom": 36, "magnetic_order": "none"}, "notes_on_the_results": {"notes": ["The longitudinal e is largest in size along (x, y, z) = (−0.99, 0.00, 0.11), at −0.15 C/m². Of that, −0.09 comes from the electrons with the atoms held, and −0.06 from the atoms' shifts, to which the vibration at 277 cm⁻¹ (91% F, by kinetic energy) gives −0.15.", "A plate's most nearly longitudinal thickness vibration has a coupling k² of up to 0.2%, with the plate's normal along (x, y, z) = (−0.98, 0.00, 0.19). Along it, the static permittivity with the cell held is 10.7, and the stiffness against stretching is 128 GPa. A shear thickness vibration's k² is up to 0.9%, with the normal along (x, y, z) = (−0.80, 0.00, 0.61). Its motion is along (x, y, z) = (0.38, 0.00, 0.92), with an e of 0.14 C/m² in size and a stiffness at zero field of 23.2 GPa. The static permittivity along that normal is 11.5.", "In a film that its substrate holds in the plane, the transverse coefficient e₃₁,f, which is the charge on its faces for a stretch in the plane, is up to 0.23 C/m² in size, with the film's normal along (x, y, z) = (−0.96, 0.26, 0.13). With that normal, e₃₁,f is +0.23 C/m² for a stretch along (x, y, z) = (0.12, −0.04, 0.99), against −0.05 for one across that. Of the +0.23, +0.05 comes from the electrons with the atoms held, and +0.18 from the atoms' shifts, to which the vibration at 239 cm⁻¹ (82% F and 16% Ag, by kinetic energy) gives +0.17. The harvesting figure e₃₁,f²/ε is up to 0.57 GPa, with the normal along (x, y, z) = (0.96, 0.26, −0.12), where the film's relative permittivity is 10.6.", "The strain coefficients d are too unsure to count one by one, since together they would change by more than a quarter with C₁₁, C₂₂, … C₆₆ each 1 GPa stiffer and the vibrations stiffer by their likely error. Most of that change comes from the vibrations, the lowest of which is at 20 cm⁻¹. The largest longitudinal d is less sensitive, and is 5.5 pC/N in size, with the field along (x, y, z) = (−0.54, 0.00, 0.84). A plate's largest voltage coefficient g is less sensitive, and is 52.4 mV m/N in size, with the field along (x, y, z) = (−0.55, 0.00, 0.84). The largest shear coefficient is less sensitive, and is 9.7 pC/N in size, with the field along b. The hydrostatic coefficient, which is the polarisation that an equal pressure on all sides gives, is less sensitive, and is 0.6 pC/N in size."]}, "run_times": {"this_property": ["r²SCAN DFPT Γ-point phonons, permittivity and Born charges with their ground state (10 atoms, 150 k-points, further k-points of its own for the field's response): 3.3 min on 16 vCPUs (Intel Xeon).", "r²SCAN single point with Berry-phase polarisation, 5 runs (10 atoms, 6×6×6 k-mesh): 28 to 48 s each on 4 vCPUs (Intel Xeon), summing to 3.0 min.", "r²SCAN single point with Berry-phase polarisation, 4 runs (10 atoms, 6×6×6 k-mesh): 8 to 22 s each on 16 vCPUs, summing to 46 s.", "Together these used 77 vCPU-minutes."]}}